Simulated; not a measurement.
{"formula": "CuSiF6·4H2O", "space_group": "P2_1/c", "property": "magnetic ground state among collinear orders", "method": {"name": "r²SCAN+U+rVV10 (U = 3 eV on Cu)", "program": "dft", "known_error": "It can choose the wrong order, or give one to a crystal that really has none, and on three antiferromagnets of divalent Cu in our tests, r²SCAN with a U made the strongest coupling 1.3 to 1.9 times the measured one. Its competing phases and elements may have used any of our builds. Put on one zero, their energies agreed within 0.13 meV per atom in nine of ten, but about one magnetic run in fifty ended in another state."}, "notes": ["The moments are spins alone, and a site's is that within a sphere whose radius is about 0.4 of its atom's shortest bond.", "In our tests on five chlorides and bromides, the gap in r²SCAN with a U was up to 1.5 eV too narrow. We have tested no fluoride, whose gap may be several eV too narrow."], "caution": "Some of these results are doubtful; see the notes after them.", "values": {"magnetic_order": "ferromagnetic", "kind_of_order_is_decided_in_this_method": false, "net_moment_μB_per_formula_unit": 1.0, "magnetisation_T": 0.068, "site_moments_μB": {"Cu": 0.78}, "list_of_orders": [{"order": "spins opposed in none of the Cu–Cu pairs at 5.63 Å, all at 6.19 Å and none at 6.42 Å", "energy_meV_per_magnetic_atom": 0.0}, {"order": "parallel spins", "energy_meV_per_magnetic_atom": 0}, {"order": "spins opposed in half of the Cu–Cu pairs at 5.63 Å, all at 6.19 Å and all at 6.42 Å", "energy_meV_per_magnetic_atom": 0.1}, {"order": "spins opposed in half of the Cu–Cu pairs at 5.63 Å, all at 6.19 Å and none at 6.42 Å", "energy_meV_per_magnetic_atom": 0.1}, {"order": "spins opposed in all of the Cu–Cu pairs at 5.63 Å, all at 6.19 Å and none at 6.42 Å", "energy_meV_per_magnetic_atom": 0.1}]}, "structure": {"cell": {"a": 6.194, "b": 9.251, "c": 6.424, "beta": 111.23}, "sites": [["Cu", "2a", 0, 0, 0], ["H", "4e", 0.0234, 0.2167, 0.2658], ["H", "4e", 0.2073, 0.7247, 0.4438], ["H", "4e", 0.2559, 0.0973, 0.7973], ["H", "4e", 0.3357, 0.1599, 0.0475], ["Si", "2d", 0.5, 0, 0.5], ["O", "4e", 0.0948, 0.6582, 0.3454], ["O", "4e", 0.2022, 0.1333, 0.9153], ["F", "4e", 0.2748, 0.0698, 0.5568], ["F", "4e", 0.3124, 0.5837, 0.773], ["F", "4e", 0.5017, 0.1486, 0.3446]], "relaxed_in": "r²SCAN+U+rVV10 (U = 3 eV on Cu)", "starting_structure": "a calculated one from the Materials Project"}, "ground_state": {"method": "r²SCAN+U+rVV10", "program": "dft", "energy_above_hull_meV_per_atom": 0}, "notes_on_the_results": {"notes": ["By their coarse meshes of k-points, the list's energies can be several meV off.", "The lowest orders that were compared lie within 1 meV per magnetic atom of each other, so in this method the crystal would order only below about 10 K, if at all, unless other pairs of spins couple more strongly.", "The magnetic order is undecided, since the lowest states are too close to rank with confidence. One of them has opposed spins and no net moment, and the values are for another.", "This is the lowest state found from 14 collinear starts. The list's distances and energies, per Cu, are from rougher runs with fewer k-points, on the structure relaxed from parallel spins. The list leaves out further states, from +0.1 up.", "The electrons with a U may settle in several states, and this is the lowest that a search found in this cell."]}}